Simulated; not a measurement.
{"formula": "Ba3CrO5", "space_group": "I4/mcm", "property": "electronic permittivity and Born charges", "method": {"name": "HSE06 perturbation theory, with the ions held, on the structure from r²SCAN+U (U = 1 eV on Cr), in its magnetic order", "program": "dft", "known_error": "In our tests of HSE06 on 15 magnetic insulators, beside four in which it gave no value or didn't finish, the electronic permittivity was typically 6% from the measured one, and no crystal's mean error was much over 10%, except in two compounds of Eu, whose values were 20 and 51% too high."}, "notes": ["The indices and the reflectance, at normal incidence, hold well below the gap and above the vibrations, and the polarisability is by Clausius and Mossotti's relation. A single permittivity is a mean over directions, and the single index and the reflectance follow from the mean electronic permittivity. The principal indices are listed lowest first, and the birefringence is their spread.", "Tensors have x along a and y in the plane of a and b, and a Born tensor is that of the atom at its site's listed position, with a row for each direction of the field. An element's sites are numbered in the structure's order.", "The remaining notes are on the crystal's structure and ground state.", "In our tests on oxides, the gap in r²SCAN with a U missed measured ones by 0.5 eV on average, and was about as often too wide as too narrow.", "r²SCAN+U can choose the wrong magnetic order, or give one to a crystal that really has none."], "caution": "Some of these results are doubtful; see the notes after them.", "structure": {"cell": {"a": 7.285, "c": 11.722}, "sites": [["Ba", "4a", 0, 0, 0.25], ["Ba", "8h", 0.1799, 0.6799, 0], ["Cr", "4b", 0, 0.5, 0.25], ["O", "4c", 0, 0, 0], ["O", "16l", 0.1358, 0.6358, 0.3424]], "relaxed_in": "r²SCAN+U (U = 1 eV on Cr)", "starting_structure": "a calculated one from the Materials Project"}, "values": {"electronic_permittivity": 3.87, "refractive_index": 1.97, "principal_refractive_indices": [1.95, 1.95, 2.0], "birefringence": 0.05, "reflectance_below_the_gap": 0.106, "electronic_polarisability_Å3_per_formula_unit": 18.1, "electronic_permittivity_tensor": [[3.8, 0, 0], [0, 3.8, 0], [0, 0, 4.0]], "born_charges_e": [{"site": "Ba1", "mean": 2.71, "tensor": [[2.75, 0, 0], [0, 2.75, 0], [0, 0, 2.62]]}, {"site": "Ba2", "mean": 2.83, "tensor": [[2.82, 0.04, 0], [0.04, 2.82, 0], [0, 0, 2.85]]}, {"site": "Cr", "mean": 3.57, "tensor": [[3.17, 0, 0], [0, 3.17, 0], [0, 0, 4.37]]}, {"site": "O1", "mean": -2.67, "tensor": [[-2.78, 0.31, 0], [-0.31, -2.78, 0], [0, 0, -2.44]]}, {"site": "O2", "mean": -2.32, "tensor": [[-2.2, -0.48, -0.63], [-0.48, -2.2, -0.63], [-0.73, -0.73, -2.56]]}]}, "ground_state": {"method": "r²SCAN+U", "program": "dft", "energy_above_hull_meV_per_atom": 0, "magnetic_order": "antiferromagnetic"}, "notes_on_the_results": {"notes": ["The structure's stability wasn't tested in HSE06. In PBEsol+U a vibration at Γ is imaginary, at 59i cm⁻¹."]}, "run_times": {"this_property": ["HSE06 single point (18 atoms, 16 k-points, spin-polarised): 87 s on 16 vCPUs (AMD EPYC).", "HSE06 DFPT permittivity and Born charges with their ground state (18 atoms, 16 k-points, spin-polarised): 10 min on 16 vCPUs (AMD EPYC).", "Together these used 3.1 vCPU-hours."]}}